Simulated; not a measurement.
{"formula": "SrZn13", "space_group": "Fm-3c", "property": "relaxed structure and formation energy", "method": {"name": "r²SCAN", "program": "dft", "known_error": "On alloys and other crystals with few anions or none in our tests, it missed measured formation enthalpies by 0.05 eV per atom and volumes by 1.5% on average. Its competing phases and elements may have used one too. Put on one zero, their energies agreed within 0.13 meV per atom in nine of ten, but about one magnetic run in fifty ended in another state."}, "notes": ["A learned potential took the relaxation's first steps, and DFT finished it. No distortion of lower symmetry was looked for, except any that an order of spins or orbitals brings, so the crystal may be unstable against one.", "The hull is built from a list of measured and predicted phases of these elements, in the same method. Most of those were relaxed by a learned potential and then loosely by DFT, which in a few left the potential's cell as it was.", "The states at the Fermi level are averaged over about 0.1 eV.", "A label such as Zn1 counts that element's sites, in the structure's order.", "The formation energy is relative to fcc Sr (ferromagnetic in r²SCAN, unlike the real metal; the moments lower it by about 8 meV per atom) and hcp Zn.", "Our list of phases has no other structure of this formula, so none was compared."], "structure": {"cell": {"a": 12.094}, "sites": [["Sr", "8a", 0.25, 0.25, 0.25], ["Zn", "8b", 0, 0, 0], ["Zn", "96i", 0, 0.1198, 0.1791]], "relaxed_in": "r²SCAN", "before_relaxation": {"source": "a measured one from the Crystallography Open Database", "space_group": "Fm-3c", "cell": {"a": 12.24}, "sites": [["Sr", "8a", 0.25, 0.25, 0.25], ["Zn", "8b", 0, 0, 0], ["Zn", "96i", 0, 0.1192, 0.1806]]}}, "values": {"formation_energy_eV_per_atom": -0.213, "energy_above_hull_meV_per_atom": 2, "cohesive_energy_eV_per_atom": 1.71, "band_gap_eV": 0.0, "states_at_fermi_level_per_eV_per_atom": 0.15, "unenhanced_sommerfeld_coefficient_mJ_per_K2_per_mol_of_atoms": 0.35, "density_g_per_cm3": 7.04, "volume_Å3_per_atom": 15.8, "magnetic_order": "none", "dimensions_of_bonding": 3, "is_polar": false, "nearest_neighbours_Å": {"Zn–Zn": 2.54, "Sr–Zn": 3.52}, "neighbours": {"Sr": "24 Zn at 3.52 Å", "Zn1": "12 Zn at 2.61 Å [icosahedron]", "Zn2": "10 Zn at 2.54 to 2.90 Å and 2 Sr at 3.52 Å"}, "lowest_mixture_of_other_formulas": [{"formula": "Sr4Zn51", "space_group": "R-3", "share_of_atoms": 0.982, "formation_energy_eV_per_atom": -0.219, "structure_is_from": "the Materials Project"}, {"formula": "Zn", "share_of_atoms": 0.018}], "energy_above_that_mixture_meV_per_atom": 2}, "measured": ["Measured at an unlisted temperature: a = 12.240 Å (Ketelaar, Journal of Chemical Physics 5, 668, 1937; COD 1540224). Cells that old were often given in kX units, and so may be 0.2% too short. The relaxed volume is 3.5% smaller. In the measured cell, the relaxed fractional coordinates put every atom within 0.02 Å of its measured place.", "Measured: volume 16.37 Å³/atom (diffraction)."], "notes_on_the_results": {"notes": ["The relaxed crystal is itself among the listed phases, one from the Materials Project, and the Materials Project or the COD lists a sample in its space group.", "No lower state came from starting with parallel spins."]}, "run_times": {"relaxation_and_ground_state": ["The learned potential PET-MAD, first guess at the structure, which DFT may not use (28 atoms): 15 s on 4 vCPUs (AMD EPYC).", "r²SCAN single point, 4 runs (28 atoms): from 15 s (4×4×4 k-mesh, light settings) to 24 s (4×4×4 k-mesh, spin-polarised, light settings) on 4 vCPUs (AMD EPYC), summing to 81 s.", "r²SCAN single point (28 atoms, 6×6×6 k-mesh): 13 s on 16 vCPUs (AMD EPYC).", "r²SCAN relaxation (28 atoms, 5×5×5 k-mesh, 4 steps): 14 s on 16 vCPUs (AMD EPYC).", "r²SCAN single point with band energies (28 atoms, 5×5×5 k-mesh, bands at 29 k-points): 14 s on 16 vCPUs (AMD EPYC).", "Together these used 17 vCPU-minutes."]}}